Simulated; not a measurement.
{"formula": "ScTi2N3", "space_group": "Immm", "property": "plasma frequency and Fermi velocity", "method": {"name": "r²SCAN", "program": "The DFT code and BoltzTraP2 26.3.1", "known_error": "In our tests on 28 metals, its plasma frequencies missed the measured ones by 13% in the median and were mostly too high, most of all in the magnets Fe and FeSn, at 1.7 and 2.6 times the measured."}, "notes": ["BoltzTraP2 interpolated the bands from 560 irreducible k-points. The sums over the Fermi surface are at 300 K, without spin–orbit coupling. The plasma frequency is Drude's, unscreened. All electrons are taken to have one mean free path λ, which isn't calculated. Correlations that make electrons heavier are left out."], "structure": {"cell": {"a": 3.044, "b": 4.321, "c": 9.139}, "sites": [["Sc", "2a", 0, 0, 0], ["Ti", "4i", 0, 0, 0.3344], ["N", "2d", 0.5, 0, 0.5], ["N", "4j", 0.5, 0, 0.1728]], "relaxed_in": "r²SCAN", "starting_structure": "a calculated one from the Alexandria database"}, "values": {"plasma_frequency_eV": 6.06, "rms_fermi_velocity_1e5_m_per_s": 6.45, "resistivity_times_mean_free_path_1e-16_ohm_m2": 8.92, "lowest_plasma_frequency_eV": 5.29, "highest_plasma_frequency_eV": 6.55, "resistivity_times_mean_free_path_along_best_axis_1e-16_ohm_m2": 7.91, "resistivity_times_mean_free_path_along_worst_axis_1e-16_ohm_m2": 11.3}, "ground_state": {"method": "r²SCAN", "program": "dft", "energy_above_hull_meV_per_atom": 18, "magnetic_order": "none"}, "notes_on_the_results": {"notes": ["The plasma frequency is 6.55 eV along b, 6.28 along a and 5.29 along c, with a root mean square of 6.06. On their own k-mesh, these sums have 0.34 states per eV and atom at the Fermi level.", "The resistivity times λ is 7.91 × 10⁻¹⁶ Ω m² along b, 8.23 along a and 11.3 along c, with a harmonic mean of 8.92."]}, "run_times": {"this_property": ["r²SCAN single point with band energies, 2 runs (6 atoms, 960 k-points): 11 s (bands at 192 k-points) and 15 s (bands at 320 k-points) on 4 vCPUs (AMD EPYC).", "r²SCAN single point with band energies (6 atoms, 960 k-points, bands at 560 k-points): 5 s on 16 vCPUs (AMD EPYC).", "BoltzTraP2, band interpolation and Boltzmann transport, 2 runs (6 atoms, 4 bands): 11 s (192 irreducible k-points) and 13 s (560 irreducible k-points) on 4 vCPUs (AMD EPYC).", "Together these used 4.7 vCPU-minutes."]}}